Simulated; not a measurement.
{"formula": "Cd5ZnO6", "space_group": "C2/m", "property": "surface energy and band edges", "of": {"face": "(1 0 -1)", "termination": "O, with Cd5ZnO4 at 0.17 Å beneath it as cut"}, "method": {"name": "r²SCAN on a slab, with HSE06 for the band edges that are marked so", "program": "dft", "known_error": "In our tests on ten faces, ionisation energies were on average 0.4 eV off in HSE06 and 0.8 in r²SCAN, and up to 1.1 and 1.7 too low (MgO), and seven faces' affinities 0.3 and 0.4 eV off on average, and up to 0.9 and 1.2; the surface energy is untested."}, "notes": ["The cut breaks 15.5 Cd–O (2.30 to 2.49 Å) and 3.1 Zn–O (2.15 Å) bonds per nm², for the two new faces together.", "The slab is bare and stoichiometric. A learned potential (PET-OMat) chose its cut and starting positions, from which r²SCAN relaxed it, with its middle held. A reconstruction may have been missed.", "The remaining notes are on the crystal's structure and ground state.", "The gap of an oxide of Zn, Cd, In or tetravalent Sn in r²SCAN is often half the real one."], "structure": {"cell": {"a": 5.679, "b": 9.861, "c": 5.672, "beta": 109.41}, "sites": [["Cd", "2a", 0, 0, 0], ["Cd", "4g", 0, 0.334, 0], ["Cd", "4h", 0, 0.1668, 0.5], ["Zn", "2d", 0, 0.5, 0.5], ["O", "4i", 0.2675, 0, 0.7306], ["O", "8j", 0.2413, 0.3411, 0.7446]], "relaxed_in": "r²SCAN", "starting_structure": "a calculated one from the Alexandria database", "slab": {"atoms": 96, "thickness_A": 18.5, "surface_cell": {"a": 6.56, "b": 9.86, "gamma": 90.0}}}, "values": {"surface_energy_J_per_m2": 0.74, "ionisation_energy_eV": 4.92, "electron_affinity_eV": 4.72, "ionisation_energy_hse06_eV": 5.44, "electron_affinity_hse06_eV": 4.42, "gap_at_face_eV": 0.2, "tensile_surface_stress_averaged_over_directions_N_per_m": 2.6, "outer_atoms_move_out_from_slab_middle_A": {"O": -0.08}}, "ground_state": {"method": "r²SCAN", "program": "dft", "energy_above_hull_meV_per_atom": 43, "magnetic_order": "none"}, "run_times": {"this_property": ["The learned potential PET-OMat, first guess at the structure, which DFT may not use (12 atoms): 13 s on 4 vCPUs (AMD EPYC).", "The learned potential PET-OMat, screening and relaxations of candidate slabs, 3 runs (at most 128 atoms): from 75 s (1 face) to 8.2 min (17 faces) on 16 vCPUs (AMD EPYC), summing to 11 min.", "r²SCAN relaxation in a fixed cell (60 atoms, 9 k-points, cell with vacuum, 5 steps): 72 s on 16 vCPUs (Intel Xeon).", "r²SCAN relaxation in a fixed cell (60 atoms, 12 k-points, cell with vacuum, 5 steps): 3.1 min on 4 vCPUs (Intel Xeon Platinum 8488C).", "r²SCAN single point, 5 runs: from 19 s (12 atoms, 225 k-points) to 3.7 min (60 atoms, 15 k-points, cell with vacuum) on 4 vCPUs, summing to 6.2 min.", "r²SCAN relaxation in a fixed cell, 4 runs (cell with vacuum): from 33 s (36 atoms, 16 k-points, 5 steps) to 1.8 min (96 atoms, 12 k-points, 4 steps) on 16 vCPUs (AMD EPYC), summing to 4.2 min.", "r²SCAN single point, 7 runs (cell with vacuum): from 11 s (36 atoms, 9 k-points) to 1.7 min (96 atoms, 16 k-points) on 16 vCPUs (AMD EPYC), summing to 4.9 min.", "r²SCAN single point with band energies, 3 runs (cell with vacuum): from 73 s (60 atoms, 25 k-points, bands at 29 k-points) to 2.3 min (96 atoms, 15 k-points, bands at 14 k-points) on 16 vCPUs (AMD EPYC), summing to 5.5 min.", "r²SCAN single point with band energies (12 atoms, 5×5×5 k-mesh, bands at 1 k-point): 9 s on 4 vCPUs (AMD EPYC).", "HSE06 single point with band energies (12 atoms, 5×5×5 k-mesh, bands at 3 k-points): 27 s on 16 vCPUs (AMD EPYC).", "HSE06 single point with band energies (12 atoms, 5×5×5 k-mesh, bands at 1 k-point): 31 s on 16 vCPUs (AMD EPYC).", "HSE06 single point, 3 runs (cell with vacuum): from 47 s (36 atoms, 9 k-points) to 2.6 min (60 atoms, 6 k-points) on 16 vCPUs (AMD EPYC), summing to 5.8 min.", "Together these used 9.6 vCPU-hours.", "These runs were for 3 cuts of its faces together."]}}